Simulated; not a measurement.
{"formula": "Li2LaTa2O7", "space_group": "I4/mmm", "property": "relaxed structure and formation energy", "method": {"name": "r²SCAN", "program": "dft", "known_error": "On oxides and halides in our tests, it missed measured formation enthalpies by 0.07 eV per atom and volumes by 1% on average. Its competing phases and elements may have used one too. Put on one zero, their energies agreed within 0.13 meV per atom in nine of ten, but about one magnetic run in fifty ended in another state."}, "notes": ["A learned potential took the relaxation's first steps, and DFT finished it. No distortion of lower symmetry was looked for, except any that an order of spins or orbitals brings, so the crystal may be unstable against one.", "The values with spin–orbit coupling rest on a further run, with no atom moved. All the others leave it out.", "The hull is built from a list of measured and predicted phases of these elements, in the same method. Most of those were relaxed by a learned potential and then loosely by DFT, which in a few left the potential's cell as it was.", "In our tests the cohesive energies of 22 transition metals missed by 0.4 eV per atom on average, and a compound carries its elements' errors in proportion.", "The states at the Fermi level are averaged over about 0.1 eV.", "A label such as O1 counts that element's sites, in the structure's order.", "The formation energy is relative to bcc Li, double hcp La, bcc Ta and O₂ molecules.", "Our list of phases has no other structure of this formula, so none was compared."], "structure": {"cell": {"a": 3.97, "c": 18.243}, "sites": [["Li", "4d", 0, 0.5, 0.25], ["La", "2a", 0, 0, 0], ["Ta", "4e", 0, 0, 0.3854], ["O", "2b", 0, 0, 0.5], ["O", "4e", 0, 0, 0.2824], ["O", "8g", 0, 0.5, 0.0985]], "relaxed_in": "r²SCAN", "before_relaxation": {"source": "a calculated one from the Materials Project", "space_group": "I4/mmm", "cell": {"a": 4.001, "c": 18.57}, "sites": [["Li", "4d", 0, 0.5, 0.25], ["La", "2a", 0, 0, 0], ["Ta", "4e", 0, 0, 0.3871], ["O", "2b", 0, 0, 0.5], ["O", "4e", 0, 0, 0.2847], ["O", "8g", 0, 0.5, 0.0971]]}}, "values": {"formation_energy_eV_per_atom": -3.042, "energy_above_hull_meV_per_atom": 53, "cohesive_energy_eV_per_atom": 6.62, "band_gap_eV": 0.0, "states_at_fermi_level_per_eV_per_atom": 0.11, "unenhanced_sommerfeld_coefficient_mJ_per_K2_per_mol_of_atoms": 0.25, "density_g_per_cm3": 7.24, "volume_Å3_per_atom": 11.98, "magnetic_order": "none", "formation_energy_with_spin_orbit_eV_per_atom": -3.041, "band_gap_with_spin_orbit_eV": 0.0, "states_at_fermi_level_with_spin_orbit_per_eV_per_atom": 0.11, "dimensions_of_bonding": 3, "is_polar": false, "nearest_neighbours_Å": {"Ta–O": 1.88, "Li–O": 2.07, "La–O": 2.68}, "neighbours": {"Li": "6 O (4 at 2.07 and 2 at 2.76 Å)", "La": "12 O (8 at 2.68 and 4 at 2.81 Å) [LaO₁₂ cuboctahedron]", "Ta": "6 O (1 at 1.88, 4 at 2.01 and 1 at 2.09 Å) [TaO₆ octahedron, uneven bonds, angles 82 to 98°]", "O1": "2 Ta at 2.09 Å (180° apart) and 4 La at 2.81 Å", "O2": "1 Ta at 1.88 Å and 4 Li at 2.07 Å", "O3": "2 Ta at 2.01 Å (163° apart), 2 La at 2.68 Å and 1 Li at 2.76 Å"}, "shortest_distances_of_other_pairs_Å": {"Li–Li": 2.81, "Li–Ta": 3.17, "La–Ta": 3.5, "La–La": 3.97, "Ta–Ta": 3.97}, "lowest_mixture_of_other_formulas": [{"formula": "LaTaO4", "space_group": "P2_1/c", "share_of_atoms": 0.5, "formation_energy_eV_per_atom": -3.521, "structure_is_from": "the Materials Project"}, {"formula": "Li3TaO4", "space_group": "C2/c", "share_of_atoms": 0.333, "formation_energy_eV_per_atom": -2.71, "structure_is_from": "the Materials Project"}, {"formula": "LiTaO2", "space_group": "P6_3/mmc", "share_of_atoms": 0.167, "formation_energy_eV_per_atom": -2.586, "structure_is_by_analogy": true}], "energy_above_that_mixture_meV_per_atom": 53}, "measured": ["Measured: volume 12.25 Å³/atom (diffraction)."], "notes_on_the_results": {"notes": ["Through its 6 O, Li shares edges with 4 Li and 4 Ta, and corners with 4 Li (Li–O–Li 147°) and 4 La. Through its 12 O, La shares faces with 4 La and 8 Ta, and corners with 8 Li and 4 La. Through its 6 O, Ta shares faces with 4 La, edges with 4 Li, and corners with 5 Ta (Ta–O–Ta 163 to 180°).", "The relaxed crystal is itself among the listed phases, one from the Materials Project, and the Materials Project or the COD lists a sample in its space group.", "No lower state came from starting with parallel or opposed spins.", "Its Fermi level lies about 1.4 eV above a gap of about 3.1 eV, with 1 electron between them for every 12 atoms."]}, "run_times": {"relaxation_and_ground_state": ["r²SCAN single point, 8 runs: from 6 s (12 atoms, 128 k-points, light settings) to 14 s (24 atoms, 64 k-points, spin-polarised, light settings) on 4 vCPUs (AMD EPYC), summing to 87 s.", "r²SCAN single point, 3 runs (24 atoms, spin-polarised, light settings): from 6 s (64 k-points) to 11 s (100 k-points) on 16 vCPUs (AMD EPYC), summing to 27 s.", "r²SCAN relaxation (12 atoms, 256 k-points, 7 steps): 9 s on 16 vCPUs (AMD EPYC).", "r²SCAN single point with band energies (12 atoms, 400 k-points, bands at 157 k-points): 13 s on 16 vCPUs (AMD EPYC).", "r²SCAN single point with density of states (12 atoms, 144 k-points, 1,152-point k-mesh for the density of states): 15 s on 4 vCPUs (AMD EPYC).", "r²SCAN+SOC single point with density of states (12 atoms, 144 k-points, 1,152-point k-mesh for the density of states): 19 s on 16 vCPUs (AMD EPYC).", "Together these used 25 vCPU-minutes."]}}